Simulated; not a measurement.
{"formula": "CsRe(CN)3", "space_group": "Fm-3m", "property": "plasma frequency and Fermi velocity", "method": {"name": "r²SCAN", "program": "The DFT code and BoltzTraP2 26.3.1", "known_error": "In our tests on 28 metals, its plasma frequencies missed the measured ones by 13% in the median and were mostly too high, most of all in the magnets Fe and FeSn, at 1.7 and 2.6 times the measured."}, "notes": ["BoltzTraP2 interpolated the bands from 105 irreducible k-points. The sums over the Fermi surface are at 300 K, without spin–orbit coupling, averaged over magnetic domains. The plasma frequency is Drude's, unscreened. All electrons are taken to have one mean free path λ, which isn't calculated. Correlations that make electrons heavier are left out.", "These are the figures of the magnetic order that is given, and can change much with that order.", "The remaining notes are on the crystal's structure and ground state.", "Without a U, r²SCAN can turn an insulating salt or complex with moments into a metal.", "The magnetic orders were compared without spin–orbit coupling, which is strong on Re, and can change which is lowest."], "caution": "The crystal's structure or ground state is in some doubt; see the notes after the results.", "structure": {"cell": {"a": 10.449}, "sites": [["Cs", "8c", 0.25, 0.25, 0.25], ["Re", "4a", 0, 0, 0], ["Re", "4b", 0.5, 0.5, 0.5], ["C", "24e", 0.1949, 0, 0], ["N", "24e", 0.308, 0, 0]], "relaxed_in": "r²SCAN", "starting_structure": "a calculated one, made by putting other elements into a structure from the Materials Project or the Crystallography Open Database and relaxing it with the learned potential PET-OMat"}, "values": {"plasma_frequency_eV": 2.81, "rms_fermi_velocity_1e5_m_per_s": 5.37, "resistivity_times_mean_free_path_1e-16_ohm_m2": 34.2}, "ground_state": {"method": "r²SCAN", "program": "dft", "energy_above_hull_meV_per_atom": 0, "magnetic_order": "antiferromagnetic"}, "notes_on_the_results": {"notes": ["On their own k-mesh, these sums have 0.19 states per eV and atom at the Fermi level.", "The remaining notes are on the crystal's structure and ground state.", "Only some starts reach its moments, and DFT often gives such a metal moments that the real one lacks, so this one's may not be real."]}, "run_times": {"this_property": ["r²SCAN single point with band energies, 5 runs (32 atoms, 256 k-points, spin-polarised): from 32 s (bands at 105 k-points) to 3.6 min (bands at 320 k-points) on 16 vCPUs, summing to 8.3 min.", "BoltzTraP2, band interpolation and Boltzmann transport, 3 runs (32 atoms, 12 bands): from 3 s (24 irreducible k-points) to 3 s (105 irreducible k-points) on 4 vCPUs (AMD EPYC), summing to 9 s.", "Together these used 2.2 vCPU-hours."]}}